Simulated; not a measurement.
{"formula": "ZrTiCo2", "space_group": "P4/mmm", "property": "orbital make-up of the electronic states", "method": {"name": "r²SCAN, with Löwdin's projections of the states", "program": "our DFT code", "known_error": "In our tests on 61 crystals, our DFT code and VASP agreed within 0.05 eV on a centre and 1 point on a share nine times in ten, but another choice of orbitals often changes a share by 10 to 60% of itself, and typically moves a centre by 0.1 eV, or by 0.3 for an early metal's d and 0.7 for a metal's p."}, "notes": ["Our DFT code projects the states on free atoms' orbitals, made orthogonal by Löwdin's method, and our own script averages over energy, so counts and shares are approximate.", "A shell's centre is the mean energy of the middle 80% of its filled states, over all its element's atoms, and its marks are the means around their 10% and 90% points. Its count includes its share of the bonds, so a formally empty shell has one too.", "Energies are from the Fermi level, and states are counted down to −12 eV, or −17 for Zr 4d and Ti 3d. A shell may have gaps between its marks, so its centre is a mean and needn't be a level. Weight in a distant band can pull a mark far out, and the centre too.", "Densities of states are of both spins, and are converged to about 5%, except beside narrow peaks and in dips. Those at the Fermi level are averaged over about 0.1 eV, so beside a steep edge they take in its tail.", "The rest of the states lies in shells that aren't named, such as most elements' outer s, or in no orbital, as between the atoms. Most metals' empty p shells aren't projected on, so their neighbours' counts and shares take in part of that weight.", "The remaining notes are on the crystal's structure and ground state.", "r²SCAN puts the magnetic metals Cr, Fe and Co too low in energy beside many of their compounds, so one that has been made can seem unstable, most of all where that element is among its competing phases.", "r²SCAN can give a metal moments that are too large, or that the real one lacks, and can choose the wrong order."], "values": {"filled_shells": {"Zr 4d": {"electrons_per_atom": 3.2, "centre_eV": -2.44, "lower_mark_eV": -4.3, "upper_mark_eV": -0.5}, "Ti 3d": {"electrons_per_atom": 2.9, "centre_eV": -2.21, "lower_mark_eV": -4.0, "upper_mark_eV": -0.5}, "Co 3d": {"electrons_per_atom": 7.8, "centre_eV": -2.5, "lower_mark_eV": -3.8, "upper_mark_eV": -1.3}}, "states_at_the_fermi_level_per_eV_per_atom": 0.57, "mean_states_per_eV_per_atom_in_ranges_from_the_fermi_level": {"−1.5 to 0 eV": 0.81, "−0.3 to 0 eV": 0.55, "0 to 0.3 eV": 0.63, "0 to 1.5 eV": 1.2}, "shares_at_the_fermi_level_percent": {"Zr 4d": 34, "Ti 3d": 29, "Co 3d": 18, "the rest": 18}, "states_at_the_fermi_level_per_eV_per_atom_of_its_element": {"Zr 4d": 0.78, "Ti 3d": 0.67, "Co 3d": 0.21}}, "structure": {"cell": {"a": 3.083, "c": 6.27}, "sites": [["Zr", "1a", 0, 0, 0], ["Ti", "1b", 0, 0, 0.5], ["Co", "2h", 0.5, 0.5, 0.2723]], "relaxed_in": "r²SCAN", "starting_structure": "a calculated one from the Alexandria database"}, "ground_state": {"method": "r²SCAN", "program": "our DFT code", "energy_above_hull_meV_per_atom": 33, "magnetic_order": "ferromagnetic"}, "notes_on_the_results": {"notes": ["Within 1.5 eV of the Fermi level the density of states, per eV and atom and averaged over about 0.1 eV, is highest (2.43) at +1.30 eV. Within 1.5 eV of the Fermi level it is lowest (0.50) at −0.70 eV."]}, "run_times": {"this_property": ["Our DFT code, r²SCAN single point with density of states (4 atoms, 864 k-points, 4,851-point k-mesh for the density of states, spin-polarised): 37 s on 4 vCPUs (AMD EPYC)."]}}